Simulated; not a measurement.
{"formula": "CsPbI2Br", "space_group": "I4/mcm", "property": "relaxed structure and formation energy", "method": {"name": "r²SCAN+rVV10", "program": "dft"}, "notes": ["A learned potential took the relaxation's first steps, and DFT finished it. No distortion of lower symmetry was looked for, except any that an order of spins or orbitals brings, so the crystal may be unstable against one.", "The values with spin–orbit coupling rest on a further run, with no atom moved. All the others leave it out. In our tests on four compounds of Pb, formation energies lay 0.12 eV per atom below measured enthalpies on average without the coupling, and 0.03 below with it.", "The hull is built from a list of measured and predicted phases of these elements, in the same method. Most of those were relaxed by a learned potential and then loosely by DFT, which in a few left the potential's cell as it was.", "Without spin–orbit coupling, which lowers free atoms of Tl, Pb, Bi and Po, the cohesive energy is too high.", "The formation energy is relative to bcc Cs, fcc Pb, solid I₂ and solid Br₂.", "Without spin–orbit coupling, the gap in r²SCAN+rVV10 of a compound of Pb, Bi or Po can be far wider than the real one, as it is in PbTe and Bi₂Te₃.", "With spin–orbit coupling a gap in r²SCAN+rVV10 is usually too narrow, so it needn't be nearer the real one than the gap without."], "values": {"formation_energy_eV_per_atom": -1.246, "energy_above_hull_meV_per_atom": 48, "cohesive_energy_eV_per_atom": 2.9, "band_gap_eV": 1.92, "gap_is_direct": true, "least_direct_gap_eV": 1.92, "density_g_per_cm3": 4.87, "volume_Å3_per_atom": 45.93, "magnetic_order": "none", "formation_energy_with_spin_orbit_eV_per_atom": -1.19, "band_gap_with_spin_orbit_eV": 0.7, "least_direct_gap_with_spin_orbit_eV": 0.7, "dimensions_of_bonding": 3, "is_polar": false, "nearest_neighbours_Å": {"Pb–Br": 2.98, "Pb–I": 3.16, "Cs–I": 3.89}, "neighbours": {"Cs": "4 I at 3.89 Å and 4 Br at 4.39 Å", "Pb": "2 Br at 2.98 Å and 4 I at 3.16 Å [PbBr₂I₄ octahedron]", "I": "2 Pb at 3.16 Å (158° apart) and 2 Cs at 3.89 Å", "Br": "2 Pb at 2.98 Å (180° apart) and 4 Cs at 4.39 Å"}, "lowest_mixture_of_other_formulas": [{"formula": "CsPbI3", "space_group": "Pnma", "share_of_atoms": 0.667, "formation_energy_eV_per_atom": -1.196, "structure_is_from": "the Materials Project"}, {"formula": "CsPbBr3", "space_group": "Pnma", "share_of_atoms": 0.333, "formation_energy_eV_per_atom": -1.491, "structure_is_from": "the Materials Project"}], "energy_above_that_mixture_meV_per_atom": 48}, "measured": ["Measured on CsPbI2Br (P21/m): volume 48.16 Å³/atom (295 K, diffraction)."], "structure": {"cell": {"a": 8.786, "c": 11.901}, "sites": [["Cs", "4b", 0, 0.5, 0.25], ["Pb", "4c", 0, 0, 0], ["I", "8h", 0.2022, 0.7022, 0], ["Br", "4a", 0, 0, 0.25]], "relaxed_in": "r²SCAN+rVV10", "before_relaxation": {"source": "a calculated one from the Alexandria database", "space_group": "I4/mcm", "cell": {"a": 8.947, "c": 12.101}, "sites": [["Cs", "4b", 0, 0.5, 0.25], ["Pb", "4c", 0, 0, 0], ["I", "8h", 0.2002, 0.7002, 0], ["Br", "4a", 0, 0, 0.25]]}}, "notes_on_the_results": {"notes": ["Through its 4 I and 2 Br, Pb shares corners with 6 Pb (Pb–Br/I–Pb 158 to 180°). That count leaves out Cs.", "Another structure of this formula, one from the Materials Project in space group P4/mmm, lies 6 meV per atom above the crystal.", "Another structure of this formula, in space group Pmmm, lies 19 meV per atom above the crystal.", "No moments survive from a start with parallel spins.", "The band gap is direct, at Γ."], "on_the_method": {"known_error": "On compounds with a large volume per atom in our tests, it missed measured formation enthalpies by 0.06 eV per atom and volumes by 1.7% on average. Its competing phases and elements may have used any of our builds. Put on one zero, their energies agreed within 0.13 meV per atom in nine of ten, but about one magnetic run in fifty ended in another state."}}, "run_times": {"relaxation_and_ground_state": ["The learned potential PET-MAD, first guess at the structure, which DFT may not use (10 atoms): 10 s on 4 vCPUs (AMD EPYC).", "r²SCAN+rVV10 single point, 2 runs (10 atoms): 8 s (16 k-points) and 17 s (3×3×3 k-mesh, spin-polarised) on 4 vCPUs (Intel Xeon).", "r²SCAN+rVV10 relaxation (10 atoms, 3×3×3 k-mesh, 6 steps): 20 s on 4 vCPUs (Intel Xeon).", "r²SCAN+rVV10 relaxation (10 atoms, 5×5×5 k-mesh, 2 steps): 9 s on 16 vCPUs (Intel Xeon).", "r²SCAN+rVV10 single point with band energies (10 atoms, 3×3×3 k-mesh, bands at 37 k-points): 9 s on 16 vCPUs (Intel Xeon).", "r²SCAN+rVV10 single point with band energies (10 atoms, 3×3×3 k-mesh, bands at 3 k-points): 17 s on 4 vCPUs (Intel Xeon).", "r²SCAN+rVV10+SOC single point with band energies, 2 runs (10 atoms, 16 k-points): 11 s (bands at 8 k-points) and 14 s (with a search for the band edges over many further k-points) on 16 vCPUs (Intel Xeon).", "Together these used 16 vCPU-minutes."]}}